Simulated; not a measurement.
{"formula": "Dy2Pd2In", "space_group": "P4/mbm", "property": "plasma frequency and Fermi velocity", "method": {"name": "r²SCAN", "program": "Our DFT code and BoltzTraP2 26.3.1", "known_error": "In our tests on 28 metals, its plasma frequencies missed the measured ones by 13% in the median and were mostly too high, most of all in the magnets Fe and FeSn, at 1.7 and 2.6 times the measured."}, "notes": ["BoltzTraP2 interpolated the bands from 637 irreducible k-points. The sums over the Fermi surface are at 300 K, without spin–orbit coupling. The plasma frequency is Drude's, unscreened. All electrons are taken to have one mean free path λ, which isn't calculated. Correlations that make electrons heavier are left out.", "The remaining notes are on the crystal's structure and ground state.", "Dy is calculated as trivalent, with its 4f electrons held in the core, so their moment and levels are left out. Its PAW file is pslibrary's, regenerated with an added f projector that was set by agreement with VASP."], "caution": "The crystal's structure or ground state is in some doubt; see the notes after the results.", "values": {"plasma_frequency_eV": 3.76, "rms_fermi_velocity_1e5_m_per_s": 4.92, "resistivity_times_mean_free_path_1e-16_ohm_m2": 18.9, "lowest_plasma_frequency_eV": 3.38, "highest_plasma_frequency_eV": 4.43, "resistivity_times_mean_free_path_along_best_axis_1e-16_ohm_m2": 14.9, "resistivity_times_mean_free_path_along_worst_axis_1e-16_ohm_m2": 21.8}, "structure": {"cell": {"a": 7.695, "c": 3.665}, "sites": [["Dy", "4g", 0.1741, 0.6741, 0], ["Pd", "4h", 0.3724, 0.8724, 0.5], ["In", "2b", 0, 0, 0.5]], "relaxed_in": "r²SCAN", "starting_structure": "a calculated one from the Materials Project"}, "ground_state": {"method": "r²SCAN", "program": "our DFT code", "energy_above_hull_meV_per_atom": 0, "magnetic_order_without_4f_moments": "none"}, "notes_on_the_results": {"notes": ["The plasma frequency is 3.38 eV in the ab plane and 4.43 along c, with a root mean square of 3.76. On their own k-mesh, these sums have 0.49 states per eV and atom at the Fermi level.", "The resistivity times λ is 21.8 × 10⁻¹⁶ Ω m² in the ab plane and 14.9 along c, with a harmonic mean of 18.9.", "The remaining notes are on the crystal's structure and ground state.", "Learned potentials relaxed some other structures of this formula and put them higher, and DFT didn't calculate them, so one may still be lower."]}, "run_times": {"this_property": ["Our DFT code, r²SCAN single point with band energies (10 atoms, 275 k-points, bands at 48 k-points): 18 s on 4 vCPUs (AMD EPYC).", "Our DFT code, r²SCAN single point with band energies, 6 runs (10 atoms, 275 k-points): from 11 s (bands at 110 k-points) to 23 s (bands at 637 k-points) on 16 vCPUs (AMD EPYC), summing to 1.7 min.", "BoltzTraP2, band interpolation and Boltzmann transport, 4 runs (10 atoms, 8 bands): from 5 s (48 irreducible k-points) to 11 s (637 irreducible k-points) on 4 vCPUs (AMD EPYC), summing to 29 s.", "Together these used 30 vCPU-minutes."]}}